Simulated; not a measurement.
{"formula": "La2Pd2Pt6Sb", "space_group": "Amm2", "property": "plasma frequency and Fermi velocity", "method": {"name": "r²SCAN", "program": "The DFT code and BoltzTraP2 26.3.1", "known_error": "In our tests on 28 metals, its plasma frequencies missed the measured ones by 13% in the median and were mostly too high, most of all in the magnets Fe and FeSn, at 1.7 and 2.6 times the measured."}, "notes": ["BoltzTraP2 interpolated the bands from 432 irreducible k-points. The sums over the Fermi surface are at 300 K, without spin–orbit coupling. The plasma frequency is Drude's, unscreened. All electrons are taken to have one mean free path λ, which isn't calculated. Correlations that make electrons heavier are left out."], "values": {"plasma_frequency_eV": 3.36, "rms_fermi_velocity_1e5_m_per_s": 4.41, "resistivity_times_mean_free_path_1e-16_ohm_m2": 20.3, "lowest_plasma_frequency_eV": 2.34, "highest_plasma_frequency_eV": 4.08, "resistivity_times_mean_free_path_along_best_axis_1e-16_ohm_m2": 14.2, "resistivity_times_mean_free_path_along_worst_axis_1e-16_ohm_m2": 37.0}, "structure": {"cell": {"a": 4.367, "b": 18.151, "c": 5.526}, "sites": [["La", "4d", 0, 0.1294, 0], ["Pd", "4e", 0.5, 0.1189, 0.4671], ["Pt", "2a", 0, 0, 0.4484], ["Pt", "2b", 0.5, 0, 0.1523], ["Pt", "4d", 0, 0.2058, 0.4887], ["Pt", "4e", 0.5, 0.2485, 0.7361], ["Sb", "2b", 0.5, 0, 0.7062]], "relaxed_in": "r²SCAN", "starting_structure": "a calculated one, made by putting other elements into a structure from the Materials Project or the Crystallography Open Database and relaxing it with the learned potential PET-OMat"}, "ground_state": {"method": "r²SCAN", "program": "dft", "energy_above_hull_meV_per_atom": 22, "magnetic_order": "none"}, "notes_on_the_results": {"notes": ["The plasma frequency is 4.08 eV along a, 3.42 along c and 2.34 along b, with a root mean square of 3.36. On their own k-mesh, these sums have 0.44 states per eV and atom at the Fermi level.", "The resistivity times λ is 14.2 × 10⁻¹⁶ Ω m² along a, 19.8 along c and 37.0 along b, with a harmonic mean of 20.3."]}, "run_times": {"this_property": ["r²SCAN single point with band energies, 5 runs (11 atoms, 240 k-points): from 18 s (bands at 68 k-points) to 45 s (bands at 320 k-points) on 16 vCPUs (AMD EPYC), summing to 2.8 min.", "BoltzTraP2, band interpolation and Boltzmann transport, 3 runs (11 atoms, 6 bands): from 4 s (68 irreducible k-points) to 5 s (432 irreducible k-points) on 4 vCPUs (AMD EPYC), summing to 13 s.", "Together these used 46 vCPU-minutes."]}}